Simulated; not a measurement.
{"formula": "Ca2IrPt3Sn4", "space_group": "P-4m2", "property": "Mössbauer parameters", "of": {"nucleus": "193Ir"}, "method": {"name": "r²SCAN", "program": "dft", "known_error": "These runs use's own PAW data, which differ from the ground state's."}, "notes": ["Spin–orbit coupling is left out, which can move the gradients at and beside Ir, Pt and Sn. In our tests it moved some heavy elements' by next to nothing, and Bi's in Bi₂Se₃ by over half."], "values": {"sites": {"Ir": {"isomer_shift_mm_per_s": -0.93, "quadrupole_splitting_mm_per_s": -0.67, "Vzz_1e21_V_per_m2": -4.38, "asymmetry": 0, "Vzz_axis": "along c"}}}, "structure": {"cell": {"a": 4.378, "c": 11.346}, "sites": [["Ca", "2g", 0, 0.5, 0.2462], ["Ir", "1a", 0, 0, 0], ["Pt", "1b", 0.5, 0.5, 0], ["Pt", "2g", 0, 0.5, 0.6381], ["Sn", "1c", 0.5, 0.5, 0.5], ["Sn", "1d", 0, 0, 0.5], ["Sn", "2g", 0, 0.5, 0.8677]], "relaxed_in": "r²SCAN", "starting_structure": "a calculated one from the Alexandria database"}, "ground_state": {"method": "r²SCAN", "program": "dft", "energy_above_hull_meV_per_atom": 59, "magnetic_order": "none"}, "notes_on_the_results": {"notes": ["The parameters are for atoms at rest. Velocities are for the γ ray of 73 keV. The splitting has the sign of eQVzz, for the ground level's tabulated quadrupole moment Q of +751 mb (Stone, IAEA, INDC(NDS)-0833, 2021).", "By Löwdin's projections in the DFT code, Ir's d orbitals hold 8.20 electrons, and dxy + dx²−y² − (dxz + dyz)/2 − dz² is −0.15, with z along the axis of Vzz. These counts move charge from anions to cations, so they compare only between sites with like neighbours, and to about 0.03 electron. A positive imbalance makes Vzz more positive, but uneven p orbitals, which aren't counted, often outweigh it.", "The isomer shift is against Ir metal, from the density at the nucleus by a straight line that is fitted to the measured shifts of 7 sites. So few sites make the known error itself unsure, and five of them are complex ions, which we calculated in salts of our own choice."]}, "run_times": {"this_property": ["r²SCAN single point with electric field gradients (10 atoms, 1,690 k-points): 78 s on 4 vCPUs (Intel Xeon).", "r²SCAN single point with electric field gradients on a coarser k-mesh as a check (10 atoms, 864 k-points): 32 s on 4 vCPUs (AMD EPYC).", "r²SCAN single point (10 atoms, 384 k-points): 62 s on 4 vCPUs (Intel Xeon).", "Together these used 11 vCPU-minutes."]}}